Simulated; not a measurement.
{"formula": "Rb4PdP2S8", "space_group": "P-1", "property": "spin–orbit splittings at the band edges", "method": {"name": "r²SCAN with spin–orbit coupling", "program": "dft", "known_error": "In our tests on 11 semiconductors with no atom heavier than tellurium, r²SCAN's split-off energies were typically 5% under the measured ones (in Carrier and Wei, arXiv:cond-mat/0403409), while its gaps are usually too narrow, and its spin splittings have had only one test against measurement (Sakano et al., arXiv:1205.3005)."}, "notes": ["The bands, and so the gap, were made self-consistent with spin–orbit coupling, with no atom moved.", "The crystal has an inversion, which with time reversal keeps every level twofold, so no band's spins are split.", "Coordinates of k are in the reciprocal axes of the conventional cell.", "The remaining notes are on the crystal's structure and ground state.", "The gap in r²SCAN+rVV10 is typically 20 to 30% too narrow, by our tests."], "structure": {"cell": {"a": 6.633, "b": 7.009, "c": 9.164, "alpha": 88.41, "beta": 75.22, "gamma": 82.86}, "sites": [["Rb", "2i", 0.2858, 0.7621, 0.4904], ["Rb", "2i", 0.2986, 0.309, 0.1239], ["Pd", "1a", 0, 0, 0], ["P", "2i", 0.1593, 0.2626, 0.728], ["S", "2i", 0.1448, 0.7985, 0.1651], ["S", "2i", 0.2264, 0.5089, 0.8005], ["S", "2i", 0.2155, 0.2518, 0.5019], ["S", "2i", 0.313, 0.0243, 0.8149]], "relaxed_in": "r²SCAN+rVV10", "starting_structure": "a calculated one from the Open Quantum Materials Database"}, "values": {"r²SCAN_gap_without_the_coupling_eV": 1.95, "r²SCAN_gap_with_the_coupling_eV": 1.95, "valence_top_at": "Γ", "conduction_bottom_at": "near k = (0.33, 0.31, −0.21)", "valence_spin_splitting_meV": 0, "valence_spin_splitting_coefficient_α_eV_Å": 0, "conduction_spin_splitting_meV": 0, "conduction_spin_splitting_coefficient_α_eV_Å": 0}, "ground_state": {"method": "r²SCAN+rVV10", "program": "dft", "energy_above_hull_meV_per_atom": 0, "magnetic_order": "none"}, "notes_on_the_results": {"notes": ["Without the coupling, neither edge is a threefold level that lies clear of the other bands, so no split-off energy is given."]}, "run_times": {"this_property": ["r²SCAN single point (15 atoms, 24 k-points): 13 s on 4 vCPUs (Intel Xeon).", "r²SCAN single point (15 atoms, 112 k-points): 11 s on 16 vCPUs (AMD EPYC).", "r²SCAN single point with band energies, 2 runs (15 atoms, 24 k-points): 7 s (bands at 105 k-points) and 7 s (bands at 37 k-points) on 16 vCPUs (AMD EPYC).", "r²SCAN+SOC single point with band energies (15 atoms, 24 k-points, with a search for the band edges over many further k-points): 13 s on 16 vCPUs (AMD EPYC).", "Together these used 11 vCPU-minutes."]}}